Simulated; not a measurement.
{"formula": "BiOsSe", "space_group": "P2_1/c", "property": "Mössbauer parameters", "of": {"nucleus": "189Os"}, "method": {"name": "r²SCAN", "program": "dft", "known_error": "These runs use's own PAW data, which differ from the ground state's."}, "notes": ["The parameters are for atoms at rest. Velocities are for the γ ray of 36.2 keV. The coupling is eQVzz, for the ground level's tabulated quadrupole moment Q of +860 mb (Stone, IAEA, INDC(NDS)-0833, 2021).", "The isomer shift is against a source of ¹⁸⁹Ir, from the density at the nucleus by a straight line that is fitted to the measured shifts of 5 sites. So few sites, none of them in an alloy, make the known error itself unsure, and three of them are complex ions, which we calculated in salts of our own choice. We haven't compared this nucleus's calculated couplings with measured ones.", "Spin–orbit coupling is left out, which can move the gradients at and beside Bi and Os. In our tests it moved some heavy elements' by next to nothing, and Bi's in Bi₂Se₃ by over half."], "caution": "The crystal's structure or ground state is in some doubt; see the notes after the results.", "values": {"sites": {"Os": {"isomer_shift_mm_per_s": 1.07, "quadrupole_coupling_mm_per_s": -6.86, "Vzz_1e21_V_per_m2": -9.64, "asymmetry": 0.31, "Vzz_axis": "towards a neighbouring Se"}}}, "structure": {"cell": {"a": 6.573, "b": 6.451, "c": 6.587, "beta": 113.2}, "sites": [["Bi", "4e", 0.1444, 0.1379, 0.3771], ["Os", "4e", 0.2966, 0.513, 0.3029], ["Se", "4e", 0.353, 0.635, 0.6782]], "relaxed_in": "r²SCAN", "starting_structure": "a calculated one from the Materials Project"}, "ground_state": {"method": "r²SCAN", "program": "dft", "energy_above_hull_meV_per_atom": 205, "magnetic_order": "none"}, "notes_on_the_results": {"notes": ["By Löwdin's projections in the DFT code, Os's d orbitals hold 7.22 electrons, and dxy + dx²−y² − (dxz + dyz)/2 − dz² is −0.23, with z along the axis of Vzz. These counts move charge from anions to cations, so they compare only between sites with like neighbours, and to about 0.03 electron. A positive imbalance makes Vzz more positive, but uneven p orbitals, which aren't counted, often outweigh it.", "The remaining notes are on the crystal's structure and ground state.", "Spin–orbit coupling narrows the gap in r²SCAN little, if at all. In our tests on such compounds of Pb, Bi or Po, that gap was typically 20 to 30% narrower than HSE06's, which may itself be too wide."]}, "run_times": {"this_property": ["r²SCAN single point with electric field gradients (12 atoms, 150 k-points): 82 s on 4 vCPUs (Intel Xeon).", "r²SCAN single point (12 atoms, 150 k-points): 40 s on 4 vCPUs (AMD EPYC).", "Together these used 8.1 vCPU-minutes."]}}